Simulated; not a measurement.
{"formula": "Ba2LaCu2TaO8", "space_group": "P4/mmm", "property": "band gap", "method": {"name": "HSE06, without phonons or spin–orbit coupling, but for the values that name the coupling", "program": "dft", "known_error": "In our tests on nine magnetic oxides of copper, HSE06's gap was always wider than the measured one, by 1.4 eV on average."}, "notes": ["Whether the gap is direct is judged in the zone of the magnetic cell, which is twice as large as the crystal's primitive cell and folds its bands.", "Excitations within a partly filled d shell can absorb light far below this gap.", "That is with the moments along c, and is only an estimate, since a magnet's band edges may be other states in the two methods.", "The remaining notes are on the crystal's structure and ground state.", "r²SCAN can choose the wrong magnetic order, or give one to a crystal that really has none."], "structure": {"cell": {"a": 3.967, "c": 12.09}, "sites": [["Ba", "2g", 0, 0, 0.3055], ["La", "1a", 0, 0, 0], ["Cu", "2h", 0.5, 0.5, 0.1445], ["Ta", "1d", 0.5, 0.5, 0.5], ["O", "2e", 0, 0.5, 0.5], ["O", "2h", 0.5, 0.5, 0.3376], ["O", "4i", 0, 0.5, 0.1302]], "relaxed_in": "r²SCAN", "starting_structure": "a calculated one from the Materials Project"}, "values": {"band_gap_eV": 2.65, "gap_type": "indirect", "least_direct_gap_eV": 3.07, "band_gap_with_spin_orbit_eV": 2.63, "sizes_of_the_largest_moments_within_atomic_spheres_μB": {"Cu": 0.68}}, "ground_state": {"method": "r²SCAN", "program": "dft", "energy_above_hull_meV_per_atom": 0, "band_gap_eV": 0.47, "band_gap_with_spin_orbit_eV": 0.45, "magnetic_order": "antiferromagnetic"}, "notes_on_the_results": {"notes": ["The gap with spin–orbit coupling is HSE06's, less the 0.02 eV that the coupling takes from the gap in r²SCAN on this structure."]}, "run_times": {"this_property": ["HSE06 single point with band energies (28 atoms, 25 k-points, bands at 3 k-points, spin-polarised): 5.7 min on 16 vCPUs (AMD EPYC)."]}}